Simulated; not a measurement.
{"material": "Hf0.5Zr0.5O2 with Y on 6.25% of the cation sites and compensating vacancies on 1.56% of the O sites, as a (001) film at +3% biaxial strain", "wanted": "its permittivity, stiffness and piezoelectric constants", "series": ["Hf0.5Zr0.5O2 with 2 X on cation sites and 1 anion vacancy, in a cell of 32 formula units, as a (001) film at +3% strain: the element X changes", "Hf0.5Zr0.5O2 with 2 Y on cation sites and 1 anion vacancy, in a cell of 32 formula units, as a (001) film: the strain changes", "Fluorite oxides with 2 Y on cation sites and 1 anion vacancy, in a cell of 32 formula units, as a (001) film at +3% strain: the host changes"], "method": "Plane-wave PAW DFT in our DFT code, at 0 K, in a neutral periodic cell of 32 formula units, Hf15Zr15Y2O63, with a smooth cutoff centred at 570 eV (510 in HSE06). Structures were searched with the learned potential PET-MAD, and relaxed on the forces of r²SCAN+rVV10. The cations are in one fixed quasi-random arrangement. Vacancies and guest anions are on the lowest sites that a search of each stress-free phase found. The search for the tetragonal phase leans against forms in which Hf and Zr lose their eighth bond, so such a form can lie lower. The film is a bulk cell with no surfaces, whose plane is held at this strain from the same composition's stress-free polar phase (positive is tensile). It can stretch and shear out of that plane. The other phases are clamped to that plane, each in the lowest of the orientations that fit it best. One that wasn't found may last in an orientation that fits less well. Values in r²SCAN, PBEsol and LDA are each relaxed again in that functional, on its own lattice. Gaps are between the last filled and the first empty level on four k-points that include Γ, after a search for lower electronic states, and HSE06's are on the r²SCAN+rVV10 structures. Optical permittivities and Born charges are by perturbation theory, on k-points that our DFT code refines. The ions' harmonic response, the stiffness and the Berry phases are by finite differences on the k-point (¼, ¼, ¼).", "definitions": "Permittivities are relative and at fixed strain, stiffnesses are at fixed field, and piezoelectric constants are the proper ones. All are those of one domain, with no part from moving walls, hopping defects or a change of phase. Axes 1, 2 and 3 are x, y and z, which lie along or near each cell's a, b and c. In the polar phase a is the long axis, and c points along the polarisation as counted from the fluorite structure. The tetragonal phase has a cell like the fluorite's, and its fourfold axis is that of its largest shift, which is usually a. d33f is along the normal of the film, with the plane across it clamped. A mean is a third of the trace. Stiffnesses are the slopes of the stress in the strained state, and C13 is that of σ3. The effective polar frequency is that at which one vibration with all the Born charges' strength would give the ions' part of the permittivity. The shifts are means along axis 3, for a field or a strain along it, and linearity is tested only there. Coordinations are Hoppe's effective ones.", "known_errors": ["Mean errors of r²SCAN+rVV10 against measurements at room temperature, with marks that were set beforehand: monoclinic and polar fluorites' static permittivity, 17% on 4 values (mark 25%); bulk yttria-stabilised zirconia's static permittivity, 21% on 4 values (mark 20%) and 44% on 1 change with doping, which misses; doped tetragonal and cubic films' static permittivity, 41% on 6 values (mark 25%), which misses; yttria-stabilised zirconia's optical permittivity, 9% on 1 value (mark 10%).", "For HfO2 and its alloys alone, the sizes were off by these amounts: static permittivity −31 to +145% (8 values).", "For ZrO2 and its alloys alone, the sizes were off by these amounts: static permittivity −11 to +27% (6 values); optical permittivity +9% (1 value).", "Laboratories differ by up to about half on these permittivities. Stiffnesses, piezoelectric constants, strained films and uncompensated vacancies weren't checked against measurements.", "Against denser k-meshes, in one or two doped cells, the semilocal permittivities, stiffnesses and e33 moved by 0.2% at most, and the shears' e by under 2%, but the one k-point splits tetragonal HfO2's two equal principal values by up to 6%.", "In 16 polar cells VASP, along our DFT code's patterns of shifts, differed on average by 2.9% in the ions' part of ε33, 3.7% in e33 and 0.6% in C33.", "In 3 doped hafnias, the standard deviation between two or three quasi-random arrangements was 0 to 2% in the monoclinic phase's mean static permittivity, 1 to 5% in the polar one's, 18 to 39% in the tetragonal one's and 7 to 43% in e33.", "In 5 doped zirconias, the standard deviation between two or three quasi-random arrangements was 0 to 1% in the monoclinic phase's mean static permittivity, 1 to 10% in the polar one's, 2 to 7% in the tetragonal one's and 3 to 32% in e33."], "doubts": ["Some of these results are doubtful; see the notes after them."], "phases": {"polar orthorhombic (Pca2₁)": {"mean_static_permittivity": {"r²SCAN+rVV10": 26.9, "PBEsol": 28.6, "LDA": 26.1}, "static_permittivity_normal_to_the_film": {"r²SCAN+rVV10": 28.3, "PBEsol": 29.5, "LDA": 26.6}, "static_permittivity_11_22_33": {"r²SCAN+rVV10": [21.3, 31.0, 28.3], "PBEsol": [22.8, 33.4, 29.5], "LDA": [22.0, 29.8, 26.6]}, "mean_optical_permittivity": {"r²SCAN+rVV10": 4.79, "PBEsol": 5.22, "LDA": 5.24}, "e33_C_per_m2": {"r²SCAN+rVV10": -2.38, "PBEsol": -2.32, "LDA": -2.3}, "e31_C_per_m2": {"r²SCAN+rVV10": -3.72, "PBEsol": -3.7, "LDA": -2.72}, "e32_C_per_m2": {"r²SCAN+rVV10": -2.27, "PBEsol": -2.25, "LDA": -1.93}, "e15_C_per_m2": {"r²SCAN+rVV10": -0.71, "PBEsol": -0.74, "LDA": -0.55}, "e24_C_per_m2": {"r²SCAN+rVV10": 0.3, "PBEsol": 0.33, "LDA": 0.44}, "d33f_pm_per_V": {"r²SCAN+rVV10": -7.55, "PBEsol": -7.71, "LDA": -7.13}, "C11_C22_C33_GPa": {"r²SCAN+rVV10": [154, 332, 325], "PBEsol": [151, 317, 312], "LDA": [239, 346, 325]}, "C23_C13_C12_GPa": {"r²SCAN+rVV10": [96, 45, 27], "PBEsol": [94, 47, 29], "LDA": [105, 78, 67]}, "C44_C55_C66_GPa": {"r²SCAN+rVV10": [77, 45, 82], "PBEsol": [72, 41, 77], "LDA": [79, 62, 92]}, "gap_eV": {"r²SCAN+rVV10": 3.78, "PBEsol": 3.41, "LDA": 3.33, "HSE06": 4.89}, "lattice_constants_A": {"r²SCAN+rVV10": [5.42, 5.207, 5.008], "PBEsol": [5.411, 5.201, 4.998], "LDA": [5.363, 5.163, 4.946]}, "no_value": {"r²SCAN": "It relaxed to a structure nearer to the monoclinic phase. It ended 0.09 Å rms from the pure monoclinic phase, with 0 atoms over 0.7 Å from its sites, and 11% of the way to the tetragonal phase."}, "what_explains_them_in_r²SCAN+rVV10": {"angles_deg": [89.7, 90.2, 90.0], "volume_per_cation_site_A3": 35.33, "density_g_per_cm3": 7.683, "by_element": {"Y": {"coordination": 6.3, "bond_A": 2.284, "bader_charge_e": 2.25, "mean_born_charge_e": 3.94, "shift_against_O_pm_per_MV_per_cm": 1.17, "shift_against_O_pm_per_percent_of_strain": -2.24}, "Hf": {"coordination": 6.4, "bond_A": 2.143, "bader_charge_e": 2.73, "mean_born_charge_e": 5.21, "shift_against_O_pm_per_MV_per_cm": 1.0, "shift_against_O_pm_per_percent_of_strain": -1.57}, "Zr": {"coordination": 6.3, "bond_A": 2.151, "bader_charge_e": 2.69, "mean_born_charge_e": 5.28, "shift_against_O_pm_per_MV_per_cm": 1.08, "shift_against_O_pm_per_percent_of_strain": -1.56}, "O": {"coordination": 3.2, "bond_A": 2.153, "bader_charge_e": -1.36, "mean_born_charge_e": -2.62}}, "mean_stress_in_the_plane_GPa": 11.0, "anions'_mean_polar_shift_A": 0.233, "vacancies'_and_guest_anions'_sites": [{"what": "anion vacancy", "bonded_sites": ["Hf", "Y", "Zr"], "nearest_dopant_A": 2.1}], "effective_polar_frequency_per_cm": 269, "ions'_part_of_the_permittivity_33": {"linear": 23.5, "between fields of ±1 MV/cm": 23.6}, "with_the_ions_clamped": {"e33_C_per_m2": 0.52, "C33_GPa": 399}, "ions'_part_of_e33_C_per_m2": {"linear": -2.9, "between strains of ±0.5%": -2.9}}, "second_code": {"method": "VASP 6.6.1, in r²SCAN+rVV10 at 600 eV on a shifted 2×2×2 k-mesh, from its own forces, stresses and Berry phases at our DFT code's structure, with the ions free only along our DFT code's patterns of shifts", "ions'_part_of_the_permittivity_33": {"our DFT code": 23.53, "VASP": 23.06}, "e33_C_per_m2": {"our DFT code": -2.38, "VASP": -2.4}, "C33_GPa": {"our DFT code": 325, "VASP": 326}}}, "tetragonal (P4₂/nmc)": {"orientation": "It has its fourfold axis in the film's plane.", "mean_static_permittivity": {"r²SCAN+rVV10": 28.6, "r²SCAN": 30.9, "PBEsol": 34.0, "LDA": 31.3}, "static_permittivity_normal_to_the_film": {"r²SCAN+rVV10": 28.5, "r²SCAN": 32.4, "PBEsol": 31.8, "LDA": 28.6}, "static_permittivity's_principal_values": {"r²SCAN+rVV10": [17.8, 28.1, 40.0], "r²SCAN": [17.6, 30.2, 44.9], "PBEsol": [19.4, 29.3, 53.3], "LDA": [18.5, 27.7, 47.7]}, "mean_optical_permittivity": {"r²SCAN+rVV10": 4.66, "r²SCAN": 4.59, "PBEsol": 5.04, "LDA": 5.08}, "gap_eV": {"r²SCAN+rVV10": 4.67, "r²SCAN": 4.73, "PBEsol": 4.2, "LDA": 4.11, "HSE06": 5.81}, "lattice_constants_A": {"r²SCAN+rVV10": [5.42, 5.207, 5.068], "r²SCAN": [5.436, 5.219, 5.102], "PBEsol": [5.411, 5.201, 5.069], "LDA": [5.363, 5.163, 5.014]}, "share_of_Hf_and_Zr_with_eight_bonds_of_those_that_vacancies_allow": {"r²SCAN+rVV10": 0.04, "r²SCAN": 0.04, "PBEsol": 0.08, "LDA": 0.08}, "what_explains_them_in_r²SCAN+rVV10": {"angles_deg": [91.3, 85.7, 90.0], "volume_per_cation_site_A3": 35.64, "density_g_per_cm3": 7.617, "by_element": {"Y": {"coordination": 7.3, "bond_A": 2.341, "bader_charge_e": 2.27, "mean_born_charge_e": 3.94, "shift_against_O_pm_per_MV_per_cm": 0.99}, "Hf": {"coordination": 6.1, "bond_A": 2.119, "bader_charge_e": 2.72, "mean_born_charge_e": 5.14, "shift_against_O_pm_per_MV_per_cm": 1.07}, "Zr": {"coordination": 5.9, "bond_A": 2.123, "bader_charge_e": 2.68, "mean_born_charge_e": 5.25, "shift_against_O_pm_per_MV_per_cm": 1.04}, "O": {"coordination": 3.1, "bond_A": 2.131, "bader_charge_e": -1.36, "mean_born_charge_e": -2.6}}, "mean_stress_in_the_plane_GPa": 6.2, "anions'_mean_tetragonal_shift_along_a_b_c_A": [0.37, 0.0, 0.01], "vacancies'_and_guest_anions'_sites": [{"what": "anion vacancy", "bonded_sites": ["Hf", "Hf", "Zr", "Zr"], "nearest_dopant_A": 4.2}], "effective_polar_frequency_per_cm": 256, "ions'_part_of_the_permittivity_33": {"linear": 23.8, "between fields of ±1 MV/cm": 23.9}}}, "monoclinic (P2₁/c)": {"orientation": "It has its long axis (when stress-free) in the film's plane and its twofold axis in the film's plane.", "mean_static_permittivity": {"r²SCAN+rVV10": 18.6, "r²SCAN": 19.1, "PBEsol": 19.5, "LDA": 18.4}, "static_permittivity_normal_to_the_film": {"r²SCAN+rVV10": 20.2, "r²SCAN": 20.6, "PBEsol": 21.2, "LDA": 20.1}, "static_permittivity's_principal_values": {"r²SCAN+rVV10": [16.2, 19.3, 20.2], "r²SCAN": [16.7, 19.9, 20.7], "PBEsol": [17.0, 20.2, 21.2], "LDA": [16.0, 19.0, 20.1]}, "mean_optical_permittivity": {"r²SCAN+rVV10": 4.62, "r²SCAN": 4.6, "PBEsol": 5.01, "LDA": 5.02}, "gap_eV": {"r²SCAN+rVV10": 4.15, "r²SCAN": 4.24, "PBEsol": 3.72, "LDA": 3.65, "HSE06": 5.26}, "lattice_constants_A": {"r²SCAN+rVV10": [5.42, 5.207, 5.123], "r²SCAN": [5.436, 5.219, 5.137], "PBEsol": [5.411, 5.201, 5.119], "LDA": [5.363, 5.163, 5.077]}, "what_explains_them_in_r²SCAN+rVV10": {"angles_deg": [90.2, 99.5, 90.0], "volume_per_cation_site_A3": 35.65, "density_g_per_cm3": 7.615, "by_element": {"Y": {"coordination": 6.7, "bond_A": 2.275, "bader_charge_e": 2.25, "mean_born_charge_e": 3.91, "shift_against_O_pm_per_MV_per_cm": 0.55}, "Hf": {"coordination": 6.5, "bond_A": 2.128, "bader_charge_e": 2.72, "mean_born_charge_e": 5.13, "shift_against_O_pm_per_MV_per_cm": 0.61}, "Zr": {"coordination": 6.5, "bond_A": 2.142, "bader_charge_e": 2.68, "mean_born_charge_e": 5.21, "shift_against_O_pm_per_MV_per_cm": 0.64}, "O": {"coordination": 3.4, "bond_A": 2.143, "bader_charge_e": -1.36, "mean_born_charge_e": -2.58}}, "mean_stress_in_the_plane_GPa": 3.8, "vacancies'_and_guest_anions'_sites": [{"what": "anion vacancy", "bonded_sites": ["Hf", "Hf", "Zr"], "nearest_dopant_A": 3.6}], "effective_polar_frequency_per_cm": 336, "ions'_part_of_the_permittivity_33": {"linear": 15.5, "between fields of ±1 MV/cm": 15.5}}}}, "changes": {"from": "Hf0.5Zr0.5O2 with Y on 6.25% of the cation sites and compensating vacancies on 1.56% of the O sites, as a (001) film at 0% biaxial strain", "the polar phase's static permittivity normal to the film": {"r²SCAN+rVV10": 3.7, "PBEsol": 4.0, "LDA": 2.4, "methods_agree_on_the_sign": "yes"}, "the polar phase's e33, in C/m²": {"r²SCAN+rVV10": -0.96, "PBEsol": -1.0, "LDA": -0.79, "methods_agree_on_the_sign": "yes"}, "the polar phase's d33 with its plane clamped, in pm/V": {"r²SCAN+rVV10": -3.78, "PBEsol": -4.09, "LDA": -3.11, "methods_agree_on_the_sign": "yes"}, "the tetragonal phase's static permittivity normal to the film, with its fourfold axis in the film's plane": {"r²SCAN+rVV10": -15.2, "r²SCAN": -29.7, "PBEsol": -10.5, "LDA": -10.1, "methods_agree_on_the_sign": "yes", "note": "In at least one method the other case's tetragonal cell is far from its pure phase."}}, "r²SCAN+rVV10_structure_of_the_polar_phase": {"cell_A": [[10.84, 0.0, 0.0], [0.0, 10.413, 0.0], [-0.033, 0.059, 10.016]], "fractional_positions": {"Y": "0.9891 0.9950 0.9987; 0.7673 0.4844 0.7427", "Hf": "0.9861 0.9915 0.5005; 0.0198 0.7548 0.2482; 0.9831 0.4946 0.4957; 0.0151 0.2572 0.7504; 0.7347 0.7584 0.5004; 0.7330 0.2555 0.4969; 0.4984 0.7622 0.7430; 0.5134 0.7555 0.2499; 0.4860 0.4917 0.0037; 0.4874 0.4897 0.5051; 0.5157 0.2547 0.7508; 0.2655 0.9929 0.2472; 0.2360 0.7551 0.9988; 0.2342 0.7567 0.4983; 0.2331 0.2595 0.0032", "Zr": "0.0176 0.7525 0.7476; 0.9871 0.4920 0.0000; 0.0161 0.2580 0.2495; 0.7688 0.9945 0.7449; 0.7667 0.9976 0.2566; 0.7415 0.7694 0.0215; 0.7627 0.4947 0.2481; 0.7356 0.2559 0.0005; 0.4848 0.9922 0.9983; 0.4829 0.9952 0.4981; 0.5134 0.2569 0.2493; 0.2590 0.9939 0.7504; 0.2662 0.4891 0.7497; 0.2668 0.4940 0.2520; 0.2329 0.2548 0.4999", "O": "0.8488 0.8544 0.8752; 0.8933 0.8607 0.6276; 0.8569 0.8640 0.3827; 0.8842 0.8521 0.1353; 0.9318 0.5968 0.8275; 0.8282 0.6008 0.5645; 0.9344 0.5932 0.3180; 0.8141 0.5920 0.0650; 0.8686 0.3466 0.8784; 0.8933 0.3574 0.6215; 0.8539 0.3637 0.3767; 0.8914 0.3663 0.1292; 0.9280 0.0935 0.8090; 0.8155 0.0901 0.5659; 0.9337 0.0945 0.3255; 0.8148 0.0985 0.0831; 0.6034 0.8539 0.8837; 0.6371 0.8838 0.6316; 0.6036 0.8833 0.3810; 0.6386 0.8965 0.1329; 0.5839 0.6419 0.6013; 0.6829 0.6591 0.3269; 0.5750 0.6514 0.0799; 0.6069 0.3869 0.8774; 0.6345 0.3762 0.6209; 0.6072 0.3910 0.3746; 0.6400 0.3874 0.1259; 0.6769 0.1482 0.8287; 0.5678 0.1505 0.5770; 0.6778 0.1562 0.3274; 0.5645 0.1556 0.0749; 0.3560 0.8589 0.8718; 0.3850 0.8598 0.6199; 0.3548 0.8597 0.3717; 0.3935 0.8590 0.1229; 0.4451 0.5959 0.8319; 0.3281 0.5993 0.5805; 0.4354 0.5971 0.3336; 0.3245 0.5960 0.0785; 0.3604 0.3600 0.8778; 0.3924 0.3599 0.6284; 0.3595 0.3630 0.3796; 0.3894 0.3601 0.1275; 0.4319 0.0889 0.8215; 0.3171 0.0941 0.5754; 0.4302 0.0931 0.3237; 0.3184 0.0922 0.0727; 0.1144 0.8787 0.8705; 0.1409 0.8890 0.6211; 0.1062 0.8878 0.3752; 0.1472 0.8831 0.1287; 0.1870 0.6488 0.8276; 0.0753 0.6516 0.5741; 0.1827 0.6549 0.3266; 0.0702 0.6571 0.0742; 0.1119 0.3877 0.8769; 0.1422 0.3879 0.6272; 0.1077 0.3886 0.3771; 0.1439 0.3968 0.1268; 0.1784 0.1535 0.8303; 0.0685 0.1539 0.5756; 0.1834 0.1540 0.3252; 0.0738 0.1699 0.0787"}}, "notes_on_the_results": {"doubts": ["In every method the tetragonal cell has distorted with the cell's own period, and only 4 to 8% of the Hf and Zr that could have eight bonds keep them. That can halve its permittivity."]}, "run_times": ["one phase's search with PET-MAD, and its r²SCAN+rVV10 relaxations in our DFT code, 3 runs (95 atoms): 742 to 1,183 s each on 4 vCPUs (AMD EPYC).", "one phase's search with PET-MAD, and its r²SCAN+rVV10 relaxations in our DFT code, 3 runs (95 atoms): 990 to 1,375 s each on 8 vCPUs (AMD EPYC).", "one phase's r²SCAN+rVV10 relaxations in our DFT code as a clamped film, with starts and steps from PET-MAD, 3 runs (95 atoms): 125 to 379 s each on 8 vCPUs (AMD EPYC, Intel Xeon).", "r²SCAN+rVV10 relaxations and responses to fields and strains, for 3 phases, in our DFT code (95 atoms): 6,487 s on 16 vCPUs (Intel Xeon).", "the phases relaxed again in r²SCAN, in our DFT code, with steps from PET-MAD (95 atoms): 314 s on 8 vCPUs (AMD EPYC).", "r²SCAN relaxations and responses to fields and strains, for 2 phases, in our DFT code (95 atoms): 703 s on 16 vCPUs (AMD EPYC).", "the phases relaxed again in PBEsol, in our DFT code, with steps from PET-MAD (95 atoms): 156 s on 8 vCPUs (AMD EPYC).", "PBEsol relaxations and responses to fields and strains, for 3 phases, in our DFT code (95 atoms): 2,400 s on 16 vCPUs (AMD EPYC 9755).", "the phases relaxed again in LDA, in our DFT code, with steps from PET-MAD (95 atoms): 249 s on 8 vCPUs (Intel Xeon).", "LDA relaxations and responses to fields and strains, for 3 phases, in our DFT code (95 atoms): 3,690 s on 16 vCPUs (Intel Xeon).", "HSE06 single points in our DFT code, with a search for lower electronic states (95 atoms): 30 s on one H100."]}